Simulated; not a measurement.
{"formula": "La3Y2ScTe6", "space_group": "C2/m", "property": "optical response and colour of a metal", "method": {"name": "r²SCAN+rVV10", "program": "dft", "known_error": "In our tests on 21 metals, its reflectance near 633 nm missed the measured one by 4 percentage points in the median, but by 19 to 28 in copper, TiN and AuAl₂, and in an earlier test by 38 in VN."}, "notes": ["The spectrum is that of independent particles, without local fields or spin–orbit coupling. The free electrons' damping isn't calculated, but taken as 0.1 eV. The transitions between bands are smeared by 0.1 eV, and their lifetimes, which would smooth peaks and dips, are left out.", "A reflectance is a flat surface's at normal incidence, and the colour is that of its mirror reflection in daylight. They and ε are means over polarisations. The film is free-standing and has that mean ε, and the sunlight is AM1.5G. The sphere is far smaller than the wavelength, and a value for a range is a mean over photon energy. The dip is the lowest clear local minimum from 390 to 750 nm, and its place is only rough.", "r²SCAN+rVV10 misplaces the f levels of La, so the transitions from or to them are unreliable.", "The lowest plasmon is taken as the first energy at which ε₁ rises through zero with an ε₂ under 2, or under 5 if that zero is sharp. The strongest peak of energy loss can lie far higher. Over 8 eV ε₁ often grazes zero, so the plasmon can be many eV wide, and another zero could have counted. Its energy hasn't been tested against measurement."], "structure": {"cell": {"a": 19.359, "b": 4.396, "c": 8.898, "beta": 104.31}, "sites": [["La", "2a", 0, 0, 0], ["La", "4i", 0.3301, 0, 0.6642], ["Y", "4i", 0.3337, 0, 0.1672], ["Sc", "2c", 0, 0, 0.5], ["Te", "4i", 0.1576, 0, 0.5899], ["Te", "4i", 0.1703, 0, 0.0741], ["Te", "4i", 0.498, 0, 0.2697]], "relaxed_in": "r²SCAN+rVV10", "starting_structure": "a calculated one from the Alexandria database"}, "values": {"unscreened_plasma_energy_of_free_electrons_eV": 4.42, "least_unscreened_plasma_energy_over_polarisations_eV": 4.26, "polarisation_of_plasmon_and_onset": "none, as they are those of the mean ε", "lowest_plasmon_eV": 15.12, "interband_onset_eV": null, "reflectance_percent": {"450 nm": 13, "550 nm": 18, "633 nm": 33, "650 nm": 35}, "permittivity_at_633_nm": {"ε1": -0.9, "ε2": 3.6}, "dip_in_reflectance": {"wavelength_nm": 490, "reflectance_percent": 11}, "interband_ε2": {"0.5 eV": 16, "0.75 eV": 5.7, "1 eV": 3.6, "1.25 eV": 3.1, "1.5 eV": 3.2, "2 eV": 3.3, "3 eV": 2.3, "5 eV": 9.8}, "plasmonic_quality_−ε1/ε2_at_633_nm": 0.25, "colour_CIELAB": {"L*": 52, "a*": 18, "b*": 14, "C*": 23}, "sunlight_absorbed_by_an_opaque_piece_percent": 49, "daylight_through_a_10_nm_film_percent": 75, "width_of_hyperbolic_range_eV": 0.0, "absorption_of_a_small_sphere_in_water_um2_per_um3": {"400 to 700 nm": 21, "700 to 1350 nm": 21}, "mean_interband_ε2_from_800_to_2500_nm": 5.0}, "ground_state": {"method": "r²SCAN+rVV10", "program": "dft", "energy_above_hull_meV_per_atom": 27, "magnetic_order": "none"}, "notes_on_the_results": {"notes": ["The free electrons' plasma energy is 4.42 eV (4.7 at 20° from c, 4.3 along b and 4.3 at 34° from a). The mean ε₁ first rises through zero at 2.14 eV, but with an ε₂ of 3.0 that is too damped to count as a plasmon. With such a loss a zero counts only if its width is under a fifth of its energy, and this one's width is 1.07 eV. The lowest zero that is sharp, or has little loss, is the plasmon at 15.12 eV.", "Up to 8 eV, the mean ε₂ of the transitions between bands has a local peak of 9.8 at 4.9 eV. It is already over 1 at 0.3 eV, the lowest energy that is looked at, so no onset is given. A clear window, in which it stays under 1 just above the plasmon, is looked for only where the plasmon lies under 5 eV.", "At 633 nm, depending on the polarisation, the reflectance runs from 29 to 35%, a contrast of 6 points.", "Between 0.5 and 5 eV, a small sphere of it in water absorbs with its most prominent peak at 1.65 eV, where its cross-section for each volume is 50 μm² per μm³ and ε is −3.4 + 2.7i for the polarisation that absorbs most. The sphere's plasmon needs ε₁ near −3.5 and a small ε₂.", "From 6.38 eV to 6.54 eV, ε₁ is negative for one polarisation and positive for another, and that is the widest of several such stretches. But to count as hyperbolic it has to be larger in size than ε₂ in both, and no such range is 0.05 eV wide. Within that stretch it comes nearest at 6.44 eV, where ε is −0.26 + 8.0i at 5° from a and 0.20 + 7.2i along b."]}, "run_times": {"this_property": ["r²SCAN+rVV10 single point with independent-particle optics (12 atoms, 200 k-points, 100-point k-mesh for the optics, 233 bands, k·p interpolation between the k-points): 81 s on 16 vCPUs (AMD EPYC)."]}}